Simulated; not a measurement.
{"film": "amorphous In–Ga–Zn oxide (In:Ga:Zn = 3:2:1)", "defect": "an oxygen vacancy", "method": "Plane-wave PAW DFT in VASP 6.6.1, with the potentials In_d, Ga_d_GW, Zn, O and H, at 450 eV, in a periodic amorphous cell of about 72 metal atoms, made self-consistent at the one k-point (¼, ¼, ¼). Each run begins with a rough one in PBEsol, which in a charged cell gives a BRMIX warning, as it starts from neutral atoms. Every run is a single point at a structure that r²SCAN relaxed in our DFT code, in a cell that a learned potential had quenched. A defect's structure is a minimum from a search about one site. It needn't be the lowest there, nor its charge the stable one. The cell has one defect for about 100 O, and a uniform background cancels any charge. Its O are matched to the perfect film's by the least movement, which also names any vacant site, and a distance from the defect is from the nearest of that site and its H. r²SCAN and LAK are meta-GGAs, and HSE06 is a screened hybrid. A quadrupole coupling, as NMR sees it, is C_Q = eQV_zz/h, where V_zz is the largest principal value in size of the electric field gradient at the nucleus, with the atoms at rest and no spin. η is that tensor's asymmetry, from 0 to 1, and near 1 the sign of C_Q means little. Q is 2.85783 for ²H, −25.58 for ¹⁷O, 772 for ¹¹⁵In, 107 for ⁷¹Ga and 122 for ⁶⁷Zn, in mb (Pyykkö, Mol. Phys. 116, 1328, 2018), the last good to 8%. The cores are frozen, so their polarisation is left out. The atoms described are any H, any hydroxyl's O, the nearest metal to any H on metal and, where electrons are trapped, the nearby metal or pair of metals whose spheres gain most s electrons in r²SCAN. Beside an H, those must also match the metals that hold the electrons in our DFT code. If that leaves no O or no metal, the most changed one is added, which is that within 4 Å whose 1s level the defect moves most, up or down. In, Ga and Zn count as bonded to O within 2.65, 2.35 and 2.5 Å, and to H within 2.45, 2.2 and 2.25, and H to O within 1.3.", "film's_making": "The film is modelled by 8 cubic, periodic and stoichiometric cells of 174 atoms, with no surface and no hydrogen of their own. A learned potential cooled each from a melt, at 10 K/ps from 1,900 to 700 K, at no pressure. r²SCAN relaxed the cells to zero pressure, though a cube keeps a shear stress of about 1 GPa, and aged them: it put a vacancy (neutral, and +2) or a proton at each O, or a hydride beside each metal atom, relaxed, undid that and relaxed again, and kept any form that was over 0.04 eV lower with no O–O or metal–metal bond. A wider search can still find lower ones. A sputtered or ALD film isn't made so, and its structure may differ.", "known_errors": "Against PySCF's r²SCAN with all electrons in 11 small molecules, the gradients at In, Ga and Zn were on average 10 to 12% too small with the usual potentials, and 2 to 4% with semicore ones, which free the next s and p shells. With either they were about 4% too small at O, and 3% too large at H. In four cells of amorphous InGaZnO₄, semicore potentials raised In's by 10%, Ga's by 9% and Zn's by 4%. No value here is corrected for that. In five defects' cells with the usual potentials, a cutoff of 600 eV or four k-points moved an element's in r²SCAN by under 1% on average. No larger cell was tried, and no second code has repeated a film.", "lab_check": "Against seven measured couplings of Zn, Ga and O in crystalline oxides and hydroxides, r²SCAN's median miss was 20%, which misses our bar of 15%, LAK's 20% and HSE06's 18%. r²SCAN's were 20 to 26% too small at three Ga, 43% at the one Zn, and up to 17% too large at three O. With semicore potentials, which we tried afterwards, its median miss was 18%. We found none at In or H, or in a film.", "series": "Quadrupole couplings: oxygen vacancies in amorphous In–Ga–Zn oxide (In:Ga:Zn = 3:2:1)", "cell": {"name": "cell 3, site 141, from a later search", "atoms_with_no_defect": "In36 Ga24 Zn12 O102", "side_Å": 12.99, "film's_density_g/cm³": 6.15}, "charge": "+2", "metals_about_the_vacant_site_in_the_perfect_film": "In4", "atoms_within_4_Å_of_the_defect_or_described_below,_by_their_numbers_in_this_cell,_xyz_in_Å": "the vacant site: 0.00 0.00 0.00; In 33: 0.56 -2.07 -1.00; O 95: 2.15 -1.08 -0.15; In 23: -1.24 0.56 -2.01; O 159: 0.78 -0.09 -2.41; In 2: 2.46 0.91 0.36; In 6: -2.07 0.57 1.58; O 88: -2.61 0.58 -0.48; O 165: 1.34 2.29 -0.77; O 77: -1.42 -1.70 -1.74; O 90: -0.99 2.37 1.42; O 156: -0.30 -2.81 0.80; O 79: 1.58 1.41 2.17; O 119: -0.88 -0.19 3.07; Ga 56: 0.29 3.24 0.38; In 32: -0.10 -2.14 2.81; O 93: 1.86 -1.32 2.86; O 131: -0.66 2.44 -2.65; In 16: 1.35 1.99 -2.96", "about_this_form": ["The film doesn't go back once this defect is undone, so its changes include a lasting rearrangement."], "nuclei": [{"nucleus": "¹⁷O of atom 95", "is": "the most changed O within 4 Å", "neighbours_(and_how_many_O_each_metal_has)": "In at 2.06 Å (5 O), In at 2.07 Å (5 O), In at 2.08 Å (6 O)", "from_the_defect_Å": 2.41, "in_the_perfect_film": "In at 2.10 Å (6 O), Ga at 2.13 Å (5 O), In at 2.17 Å (6 O), In at 2.18 Å (5 O)", "moved_from_there_Å": 0.48, "in_the_perfect_film_in_r²SCAN": {"C_Q_MHz": 1.83, "η": 0.16}, "C_Q_MHz": {"r²SCAN": 4.28, "LAK": 3.97, "HSE06": 4.53}, "η": {"r²SCAN": 0.48, "LAK": 0.46, "HSE06": 0.48}}, {"nucleus": "¹¹⁵In of atom 23", "is": "the most changed metal within 4 Å", "neighbours": "O at 2.05, 2.07, 2.14, 2.16 and 2.28 Å; nearest metal Ga at 2.85 Å", "from_the_defect_Å": 2.43, "in_the_perfect_film": "O at 2.10, 2.12, 2.20, 2.21, 2.24 and 2.29 Å; nearest metal Ga at 2.92 Å", "moved_from_there_Å": 0.24, "in_the_perfect_film_in_r²SCAN": {"C_Q_MHz": -170, "η": 0.29}, "C_Q_MHz": {"r²SCAN": 262, "LAK": 258, "HSE06": 274}, "η": {"r²SCAN": 0.74, "LAK": 0.73, "HSE06": 0.74}}], "other_atoms_within_4_Å": {"columns": "the atom (and its neighbours), its distance from the defect in Å, C_Q in MHz in the perfect film in r²SCAN, the same here in r²SCAN, LAK and HSE06, and η here in r²SCAN", "rows": ["In 33 (5 O, was 6 O) 2.36 97 149 149 157 0.86", "O 159 (In4) 2.53 3.61 4.88 4.64 5.09 0.29", "In 2 (5 O) 2.64 154 235 231 248 0.86", "In 6 (5 O) 2.67 148 179 177 191 0.56", "O 88 (In2Ga) 2.71 4.93 5.66 5.25 5.87 0.55", "O 165 (In2Ga) 2.76 5.04 5.03 4.67 5.30 0.61", "O 77 (In3Ga) 2.82 2.48 1.77 1.69 1.89 0.68", "O 90 (InGa2) 2.94 -4.78 5.68 5.35 5.89 0.67", "O 156 (In3) 2.94 5.08 5.51 5.00 5.88 0.13", "O 79 (In2Ga) 3.03 6.06 5.18 4.85 5.36 0.36", "O 119 (In2Ga) 3.20 5.21 5.82 5.41 6.10 0.62", "Ga 56 (4 O) 3.27 -28.8 31.8 32.1 32.9 0.80", "In 32 (5 O) 3.53 -158 -152 -152 -160 0.52", "O 93 (In3Ga) 3.66 2.53 -2.67 -2.56 -2.67 0.51", "O 131 (In3) 3.67 5.72 5.36 5.02 5.60 0.21", "In 16 (6 O) 3.81 -249 -339 -336 -358 0.46"]}, "run_times": ["r²SCAN ground state, with core levels and field gradients, in VASP, 2 runs (173 to 174 atoms): 742 to 928 s each on 16 vCPUs (AMD EPYC).", "LAK ground state, with core levels and field gradients, in VASP (173 atoms): 694 s on 16 vCPUs (Intel Xeon).", "HSE06 ground state, with core levels and field gradients, in VASP (173 atoms): 2,734 s on 16 vCPUs (AMD EPYC)."]}